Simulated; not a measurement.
{"formula": "MgZr2Ga", "space_group": "P4/mmm", "property": "optical response and colour of a metal", "method": {"name": "r²SCAN", "program": "dft", "known_error": "In our tests on 21 metals, its reflectance near 633 nm missed the measured one by 4 percentage points in the median, but by 19 to 28 in copper, TiN and AuAl₂, and in an earlier test by 38 in VN."}, "notes": ["The spectrum is that of independent particles, without local fields or spin–orbit coupling. The free electrons' damping isn't calculated, but taken as 0.1 eV. The transitions between bands are smeared by 0.1 eV, and their lifetimes, which would smooth peaks and dips, are left out.", "A reflectance is a flat surface's at normal incidence, and the colour is that of its mirror reflection in daylight. They and ε are means over polarisations. The film is free-standing and has that mean ε, and the sunlight is AM1.5G. The sphere is far smaller than the wavelength, and a value for a range is a mean over photon energy.", "The lowest plasmon is taken as the first energy at which ε₁ rises through zero with an ε₂ under 2, or under 5 if that zero is sharp. The strongest peak of energy loss can lie far higher. Over 8 eV ε₁ often grazes zero, so the plasmon can be many eV wide, and another zero could have counted. Its energy hasn't been tested against measurement."], "values": {"unscreened_plasma_energy_of_free_electrons_eV": 4.26, "least_unscreened_plasma_energy_over_polarisations_eV": 3.01, "polarisation_of_plasmon_and_onset": "across c", "lowest_plasmon_eV": 15.29, "interband_onset_eV": null, "reflectance_percent": {"450 nm": 50, "550 nm": 49, "633 nm": 51, "650 nm": 51}, "permittivity_at_633_nm": {"ε1": 0.54, "ε2": 16}, "interband_ε2": {"0.5 eV": 67, "0.75 eV": 40, "1 eV": 24, "1.25 eV": 19, "1.5 eV": 18, "2 eV": 16, "3 eV": 13, "5 eV": 8.5}, "colour_CIELAB": {"L*": 76, "a*": 1, "b*": 0, "C*": 1}, "sunlight_absorbed_by_an_opaque_piece_percent": 43, "daylight_through_a_10_nm_film_percent": 27, "width_of_hyperbolic_range_eV": 0.0, "absorption_of_a_small_sphere_in_water_um2_per_um3": {"400 to 700 nm": 16, "700 to 1350 nm": 6.6}, "mean_interband_ε2_from_800_to_2500_nm": 31}, "structure": {"cell": {"a": 4.362, "c": 4.197}, "sites": [["Mg", "1a", 0, 0, 0], ["Zr", "2e", 0, 0.5, 0.5], ["Ga", "1c", 0.5, 0.5, 0]], "relaxed_in": "r²SCAN", "starting_structure": "a calculated one from the Alexandria database"}, "ground_state": {"method": "r²SCAN", "program": "dft", "energy_above_hull_meV_per_atom": 117, "magnetic_order": "none"}, "notes_on_the_results": {"notes": ["The free electrons' plasma energy is 4.26 eV (4.8 across c and 3.0 along c). The plasmon is given for light polarised across c, where the crystal conducts best. That polarisation's ε₁ first rises through zero at 2.21 eV, but with an ε₂ of 15 that is too damped to count as a plasmon. The lowest zero that is sharp, or has little loss, is the plasmon at 15.29 eV.", "Up to 8 eV, the mean ε₂ of the transitions between bands has a local peak of 10 at 5.4 eV. For light polarised across c, the ε₂ of the transitions between bands is already over 1 at 0.3 eV, the lowest energy that is looked at, so no onset is given. A clear window, in which it stays under 1 just above the plasmon, is looked for only where the plasmon lies under 5 eV.", "At 633 nm, by axis, ε is −1.7 + 16i across c and 5.1 + 17i along c. Depending on the polarisation, it reflects 52% across c and 47% along c, a contrast of 5 points.", "The absorption of a small sphere of it in water has no strong, clear peak between 0.5 and 5 eV, but rises to 55 μm² per μm³ by 5 eV. The sphere's plasmon needs ε₁ near −3.5 and a small ε₂.", "From 1.03 eV to 2.20 eV, ε₁ is negative for one polarisation and positive for another, and that is the widest of several such stretches. But to count as hyperbolic it has to be larger in size than ε₂ in both, and no such range is 0.05 eV wide. Within that stretch it comes nearest at 1.56 eV, where ε is −5.0 + 17i across c and 4.8 + 19i along c."]}, "run_times": {"this_property": ["r²SCAN single point with independent-particle optics (4 atoms, 686 k-points, 59 bands, k·p interpolation between the k-points): 28 s on 4 vCPUs (Intel Xeon)."]}}